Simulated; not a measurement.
{"formula": "Tl2Te3", "space_group": "Cc", "property": "relaxed structure and ground state", "method": {"name": "r²SCAN-L", "program": "VASP 6.6.1", "in_general": "The crystal is relaxed with density functional theory in VASP, a plane-wave PAW code, using r²SCAN-L, a meta-GGA functional that takes the density's Laplacian in place of the orbitals' kinetic energy, with spin. DFT starts from a learned potential's guess (PET-MAD or PET-OMat) where that lies near the starting structure, and from the starting structure too where the guess goes far. A few collinear magnetic orders are tried wherever a moment survives, and the relaxation keeps the starting symmetry unless such an order lowers it. All this is at 0 K, for perfectly ordered crystals, without zero-point energy, spin–orbit coupling, a Hubbard U or long-range dispersion forces. VASP gives the energies, forces and stresses, and our own optimiser moves the atoms and the cell, with the stress corrected for the finite cutoff. With moments it converges badly in VASP at these settings. In our tests on 16 small magnets a tenth of its runs failed, and only four crystals had a result after four or more hours on 16 CPUs. Four elements that it doesn't take here converged in it to energies that seem too low by over 0.1 eV per atom, and a compound could do the same.", "caveats": ["Spin–orbit coupling, which is left out, may narrow or close this gap. In our tests on 202 insulators with thallium, pooled over methods from PBE and r²SCAN to hybrids and G₀W₀, it took 0.15 eV off the gap in the median, and up to 1.0.", "In our tests this functional took one or more elements, which it isn't run on, to energies that seem too low by over 0.1 eV per atom. A compound could do the same."]}, "structure": {"cell": {"a": 12.168, "b": 6.864, "c": 10.495, "beta": 122.31}, "sites": [["Tl", "4a", 0, 0.0069, 0], ["Tl", "4a", 0.0745, 0.4157, 0.7487], ["Te", "4a", 0.2715, 0.2364, 0.5311], ["Te", "4a", 0.2885, 0.358, 0.1408], ["Te", "4a", 0.328, 0.0503, 0.7992]], "relaxed_in": "r²SCAN-L", "starting_structure": "a calculated one from the Materials Project", "before_relaxation": {"space_group": "Cc", "cell": {"a": 12.097, "b": 6.817, "c": 10.457, "beta": 122.33}, "sites": [["Tl", "4a", 0, 0.005, 0], ["Tl", "4a", 0.0784, 0.4161, 0.7489], ["Te", "4a", 0.2714, 0.2302, 0.5261], ["Te", "4a", 0.2907, 0.3603, 0.1401], ["Te", "4a", 0.3293, 0.0441, 0.7971]]}}, "values": {"volume_Å3_per_atom": 37.05, "density_g_per_cm3": 7.1, "formation_energy_eV_per_atom": -0.221, "band_gap_eV": 0.64, "least_direct_gap_eV": 0.84, "magnetic_order": "none"}, "notes_on_the_results": {"notes": ["Relaxed Tl₂Te₃: space group Cc, 10 atoms in the primitive cell, 37.05 Å³ per atom, 7.10 g/cm³", "Neighbours: Tl1 has 7 Te at 3.37 to 3.84 Å and 1 Tl at 3.68 Å [1 more Te at 4.25 Å]. Tl2 has 8 Te at 3.44 to 4.02 Å and 1 Tl at 3.68 Å [1 more Te at 4.28 Å]. Te1 has 2 Te at 2.82 and 2.98 Å (96° apart) and 4 Tl (1 at 3.45, 2 at 3.56 and 1 at 3.83 Å). Te2 has 2 Te at 2.98 and 3.16 Å and 6 Tl at 3.37 to 3.84 Å. Te3 has 2 Te at 2.82 and 3.16 Å and 5 Tl at 3.44 to 4.02 Å.", "DFT ends in this structure both from the starting structure and from a learned potential's guess.", "Formation energy: −0.221 eV per atom, from hcp Tl (space group P6_3/mmc) and trigonal Te (space group P3_121).", "Magnetism: no moments survive from a start with parallel spins.", "Band gap (r²SCAN-L): 0.64 eV, indirect, from a point near k = (0.42, 0, −0.6) to a point near k = (0, 0.42, 0). The least direct gap is 0.84 eV, at a point near k = (0.04, 0.54, 0). Spin–orbit coupling, which is left out, may narrow or close this gap. In our tests on 202 insulators with thallium, pooled over methods from PBE and r²SCAN to hybrids and G₀W₀, it took 0.15 eV off the gap in the median, and up to 1.0. Here k is in the reciprocal axes of the conventional cell."]}, "run_times": {"this_calculation": ["VASP, r²SCAN-L single point, 2 runs (10 atoms, spin-polarised, light settings): 8.0 min (15 k-points) and 9.3 min (12 k-points) on 4 vCPUs (AMD EPYC).", "The learned potential PET-OMat, finite-difference Hessian to precondition DFT's relaxation, 3 runs (10 atoms): 8 to 9 s each on 4 vCPUs, summing to 26 s.", "VASP, r²SCAN-L relaxation, 3 runs (10 atoms): from 9.3 min (12 k-points, 4 steps) to 57 min (36 k-points, 10 steps) on 16 vCPUs (AMD EPYC), summing to 77 min.", "VASP, r²SCAN-L single point with band energies (10 atoms, 60 k-points, bands at 180 k-points): 13 min on 16 vCPUs (AMD EPYC).", "Together these used 25 vCPU-hours."]}}